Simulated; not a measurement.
{"formula": "CsMg3ZnAs3", "space_group": "Pmm2", "property": "effective masses", "method": {"name": "r²SCAN+rVV10 without spin–orbit coupling or phonons, as the bare bands' conductivity masses, averaged over each edge's carriers at 300 K", "program": "The DFT code and BoltzTraP2 26.3.1", "known_error": "In our tests against HSE06 with spin–orbit coupling, r²SCAN's mean masses were 8% off for the electrons of 12 semiconductors and 13% off for the holes of nine, which were mostly too light."}, "notes": ["A carrier's mass is the harmonic mean over directions.", "The distance to the next band is the least at one k-point, among the states within 0.1 eV of the edge.", "Coordinates of k are in the reciprocal axes of the conventional cell.", "The remaining notes are on the crystal's structure and ground state.", "The gap in r²SCAN+rVV10 is typically 20 to 30% too narrow, by our tests."], "values": {"electron_mass_mₑ": 0.36, "electron_masses_by_direction_mₑ": {"along a": 0.32, "along b": 0.34, "along c": 0.44}, "electron_density_of_states_mass_mₑ": 0.36, "effective_density_of_conduction_states_at_300_K_per_cm3": 5.5e+18, "conduction_bottom_at": "zone-boundary point k = (0.5, 0.5, 0)", "distance_to_the_next_conduction_band_eV": 0.09, "hole_mass_mₑ": 1.4, "hole_masses_by_direction_mₑ": {"along a": 1.0, "along c": 1.3, "along b": 2.2}, "hole_density_of_states_mass_mₑ": 2.9, "effective_density_of_valence_states_at_300_K_per_cm3": 1.3e+20, "valence_top_at": "Γ", "distance_to_the_next_valence_band_eV": 0.01}, "structure": {"cell": {"a": 4.307, "b": 4.444, "c": 10.658}, "sites": [["Cs", "1a", 0, 0, 0], ["Mg", "1b", 0, 0.5, 0.3499], ["Mg", "1c", 0.5, 0, 0.341], ["Mg", "1c", 0.5, 0, 0.6544], ["Zn", "1b", 0, 0.5, 0.6621], ["As", "1a", 0, 0, 0.5022], ["As", "1d", 0.5, 0.5, 0.2159], ["As", "1d", 0.5, 0.5, 0.7822]], "relaxed_in": "r²SCAN+rVV10", "starting_structure": "a calculated one from the Open Quantum Materials Database"}, "ground_state": {"method": "r²SCAN+rVV10", "program": "dft", "energy_above_hull_meV_per_atom": 6, "magnetic_order": "none"}, "run_times": {"this_property": ["r²SCAN+rVV10 single point with band energies (8 atoms, 60 k-points, bands at 56 k-points): 18 s on 4 vCPUs (Intel Xeon).", "r²SCAN+rVV10 single point with band energies, 5 runs (8 atoms, 60 k-points): from 8 s (bands at 243 k-points) to 16 s (bands at 320 k-points) on 16 vCPUs, summing to 64 s.", "BoltzTraP2, band interpolation and Boltzmann transport (8 atoms, 5 bands, 771 irreducible k-points): 25 s on 4 vCPUs (Intel Xeon).", "Together these used 20 vCPU-minutes."]}}